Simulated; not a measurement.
{"formula": "C14H10O4Sn", "space_group": "P-1", "property": "refractive index and optical absorption", "method": {"name": "r²SCAN+rVV10 by independent particles, moved to HSE06's gap, without excitons, local fields, phonons or spin–orbit coupling", "program": "dft", "known_error": "In our tests on three crystals of molecules or rare-gas atoms the refractive index was 6 to 9% too high, partly because their relaxed cells are denser than the measured ones."}, "notes": ["Local fields, which are strong in a molecule or a molecular ion, would lower the index most along its bonds, and can halve the birefringence, though they hardly changed a carbonate's.", "The onsets rest on HSE06's gap, which is too narrow in such crystals, and leave out excitons, which lower a real edge and so take back much of that error, or reverse it. In our two tests, that gap lay 0.3 and 0.4 eV above the measured edge of absorption.", "Coordinates of k are in the reciprocal axes of the conventional cell.", "The remaining notes are on the crystal's structure and ground state.", "In a crystal of molecules, the gap in r²SCAN+rVV10 was typically 35 to 45% narrower than by G₀W₀ in our tests."], "values": {"refractive_index_at_long_wavelengths": 1.98, "electronic_permittivity": 3.93, "refractive_index_at_589_nm": 2.14, "refractive_index_at_589_nm_by_polarisation": {"at 5° from b": 2.06, "nearly perpendicular to the bc plane": 2.12, "nearly perpendicular to the ab plane": 2.23}, "birefringence_at_long_wavelengths": 0.135, "birefringence_at_589_nm": 0.171, "abbe_number": 6.9, "onset_of_direct_absorption_at_1_per_μm_eV": 3.03, "onset_above_band_gap_eV": 0.02, "onset_of_direct_absorption_at_10_per_μm_eV": 3.2, "direct_absorption_at_589_nm_per_μm": 0, "efficiency_of_an_ideal_solar_cell_0.5_μm_thick_by_direct_absorption_percent": 4.1}, "structure": {"cell": {"a": 7.422, "b": 7.412, "c": 11.767, "alpha": 78.84, "beta": 85.41, "gamma": 74.39}, "sites": [["Sn", "2i", 0.0998, 0.0662, 0.2827], ["H", "2i", 0.0603, 0.2973, 0.543], ["H", "2i", 0.0871, 0.5077, 0.1712], ["H", "2i", 0.1314, 0.4783, 0.3661], ["H", "2i", 0.2027, 0.3723, 0.0106], ["H", "2i", 0.2602, 0.117, 0.6882], ["H", "2i", 0.281, 0.6473, 0.6314], ["H", "2i", 0.3513, 0.4974, 0.8424], ["H", "2i", 0.3616, 0.0323, 0.9094], ["H", "2i", 0.4267, 0.7944, 0.8014], ["H", "2i", 0.425, 0.4997, 0.2903], ["C", "2i", 0.1522, 0.5944, 0.1038], ["C", "2i", 0.1517, 0.7698, 0.1317], ["C", "2i", 0.2072, 0.292, 0.5247], ["C", "2i", 0.2201, 0.5143, 0.0064], ["C", "2i", 0.2207, 0.9214, 0.0562], ["C", "2i", 0.2486, 0.3952, 0.419], ["C", "2i", 0.3085, 0.5882, 0.9072], ["C", "2i", 0.313, 0.9073, 0.9475], ["C", "2i", 0.3268, 0.1809, 0.611], ["C", "2i", 0.3482, 0.8011, 0.4735], ["C", "2i", 0.3512, 0.7636, 0.8827], ["C", "2i", 0.4006, 0.6785, 0.5797], ["C", "2i", 0.425, 0.4075, 0.3743], ["C", "2i", 0.4779, 0.8654, 0.3837], ["O", "2i", 0.0839, 0.8052, 0.2323], ["O", "2i", 0.1744, 0.8625, 0.4505], ["O", "2i", 0.1952, 0.0759, 0.0955], ["O", "2i", 0.4013, 0.9747, 0.2913]], "relaxed_in": "r²SCAN+rVV10", "starting_structure": "a measured one from the Crystallography Open Database"}, "ground_state": {"method": "r²SCAN+rVV10", "program": "dft", "energy_above_hull_meV_per_atom": 261, "magnetic_order": "none"}, "notes_on_the_results": {"notes": ["Every transition is moved up by 0.66 eV, which makes the least direct gap 3.03 eV, as in HSE06. That is also its band gap, to within 0.02 eV.", "The transition across r²SCAN+rVV10's least direct gap, at the zone-boundary point k = (0.5, 0, 0.5), is weak: its Kane energy 2|p|²/m is 0.24 eV, as a mean over polarisations. The first transition at that point whose mean Kane energy is 1 eV or more lies 0.75 eV higher.", "Some polarisation reaches 1 per μm at 3.03 eV, and at 3.18 eV all of them do, a spread of 0.15 eV. The first polarisation lies at 12° from a and the last at 30° from b, 79° apart.", "Up to 10 eV, the mean ε₂, smoothed by 0.1 eV, has peaks of 7.1 at 3.6 eV, 4.2 at 5.1 eV and 2.4 at 7.4 eV.", "Sunlight (AM1.5G) offers 1.8 mA/cm² above the band gap of 3.01 eV, of which a film 500 nm thick on a mirror, with no reflection at its front, absorbs 1.7. With only the radiative loss of a perfect absorber with that gap, a film's efficiency would be 4.1%."]}, "run_times": {"this_property": ["HSE06 single point with band energies (58 atoms, 18 k-points, bands at 7 k-points): 51 s on 32 vCPUs (Intel Xeon).", "r²SCAN+rVV10 single point with independent-particle optics (58 atoms, 32 k-points, 249 bands, k·p interpolation between the k-points): 1.8 min on 16 vCPUs (Intel Xeon).", "r²SCAN+rVV10 single point with independent-particle optics (58 atoms, 32 k-points, 1 k-point for the optics, 76 empty bands): 22 s on 16 vCPUs (AMD EPYC).", "Together these used 62 vCPU-minutes."]}}